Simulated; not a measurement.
{"material": "amorphous Si₈₀Sr₂₀ oxide", "family": "silicate, aluminate and oxynitride glasses", "design": {"Al": 0, "Mg": 0, "Sr": 20, "La": 0, "Y": 0, "Sc": 0, "Ta": 0, "Ti": 0, "nitrogen": 0}, "nominal_atomic_percent": {"Si": 28.57, "Sr": 7.14, "O": 64.29}, "method": "A learned potential (a NEP fitted to r²SCAN) cooled 16 melts of about 399 atoms from 4000 K at 7 K/ps in LAMMPS. Anions were kept from pairing in the melts, and any percentage of N in the name is of the anions. The densities and neighbours are the potential's, at 300 K, over the 16 that stayed amorphous. The mean coordination counts the anions around a cation, which lie within 2.1 Å of Si and 3.3 Å of Sr. The neighbours are counted in the same way. The rest are means over small cells, which the potential quenched faster. r²SCAN in the DFT code relaxed the atoms without spin, in a cell whose volume the potential had set, and HSE06 was run on the result. A gap lies between a cell's highest filled and lowest empty levels at Γ, so tail and defect states count. The formation energy is from the elements' crystals and O₂ and N₂ molecules, with no correction. The quench is many orders of magnitude faster than any real melt's, and the glass has no hydrogen or pores, so a deposited film may be denser or lighter. This composition may crystallise or unmix when it is really melted.", "check_against_measurements": {"summary": "This method's density was compared with 56 measurements on bulk silicate, aluminate and oxynitride glasses, of which 23 were new after the potential's last refit. It was 4% low on average and 11% low at worst, in the only glass with Ta, and a change between two glasses was off by 3.7% (root mean square). Only one glass had Ti, and every one with nitrogen also had Mg, Sr, Sc, Y or La. The number density is the same quantity over the known mean mass, so it has the same errors. No deposited film was compared, and nor was any gap, formation energy or coordination number.", "properties": {"density": {"bar": "met", "least_change_taken_as_resolved": "8%"}, "number density": {"bar": "met", "least_change_taken_as_resolved": "8%"}}}, "density_g_per_cm3": {"mean": 2.701, "standard_error": 0.009}, "atoms_per_nm3": {"mean": 66.207, "standard_error": 0.217}, "mean_coordination": {"mean": 4.5, "standard_error": 0.01}, "formation_energy_ev_per_atom": {"mean": -3.0, "standard_error": 0.003}, "r2scan_gap_ev": {"mean": 4.537, "standard_error": 0.043}, "hse06_gap_ev": {"mean": 5.602, "standard_error": 0.04}, "each_glass_density_g_per_cm3": [2.709, 2.682, 2.655, 2.763, 2.635, 2.634, 2.748, 2.711, 2.705, 2.74, 2.727, 2.71, 2.701, 2.698, 2.716, 2.682], "neighbours": {"Si": {"O": {"number": 4.005, "distance_angstrom": 1.63}}, "Sr": {"O": {"number": 6.48, "distance_angstrom": 2.667}}}, "small_cells": {"asked": 6, "relaxed": 6, "with_hse06": 6, "whose_relaxation_ended_early": 0, "with_crystalline_order": 0}, "run_times": ["a learned potential's quench at 7 K/ps in LAMMPS, 4 melts to a run, 4 runs (398 to 400 atoms): 2,931 to 3,392 s each on 4 vCPUs (AMD EPYC, Intel Xeon).", "a learned potential's quench of 6 small cells in LAMMPS (81 atoms): 222 s on 4 vCPUs (AMD EPYC).", "r²SCAN relaxation, 6 runs (79 to 81 atoms): 47 to 83 s each on 16 vCPUs (Intel Xeon).", "r²SCAN single point, 6 runs (79 to 81 atoms): 5 to 17 s each on 16 vCPUs (AMD EPYC, Intel Xeon).", "HSE06 single point, 6 runs (79 to 81 atoms): 14 to 34 s each on 16 vCPUs (Intel Xeon)."]}